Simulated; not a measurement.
{"formula": "Sr2Ca2SbAsO", "space_group": "I4mm", "property": "surface energy and band edges", "of": {"face": "(0 0 1)", "terminations": ["Sr, with As at 0.56 Å beneath it as cut", "Sr, with Sb at 0.67 Å beneath it as cut"]}, "method": {"name": "r²SCAN+rVV10 on a slab", "program": "dft"}, "notes": ["The cut breaks 4.6 Sr–As (3.23 Å) and 4.6 Sr–Sb (3.34 Å) bonds per nm², for the two new faces together.", "The slab's two sides differ, so its energy and stress are their means, and any pair of numbers is in the order of the terminations.", "The slab is bare and stoichiometric. A learned potential (PET-OMat) chose its cut.", "The values leave out spin–orbit coupling.", "The remaining notes are on the crystal's structure and ground state.", "The gap in r²SCAN+rVV10 is typically 20 to 30% too narrow, by our tests.", "With spin–orbit coupling a gap in r²SCAN+rVV10 is usually too narrow, so it needn't be nearer the real one than the gap without."], "caution": "Some of these results are doubtful; see the notes after them.", "structure": {"cell": {"a": 4.679, "c": 16.557}, "sites": [["Sr", "2a", 0, 0, 0], ["Sr", "2a", 0, 0, 0.3387], ["Ca", "4b", 0, 0.5, 0.1601], ["Sb", "2a", 0, 0, 0.7981], ["As", "2a", 0, 0, 0.5336], ["O", "2a", 0, 0, 0.1564]], "relaxed_in": "r²SCAN+rVV10", "starting_structure": "a calculated one from the Open Quantum Materials Database", "slab": {"atoms": 21, "thickness_A": 24.8, "surface_cell": {"a": 4.68, "b": 4.68, "gamma": 90.0}}}, "values": {"mean_surface_energy_J_per_m2": null, "ionisation_energy_eV": null, "electron_affinity_eV": null}, "ground_state": {"method": "r²SCAN+rVV10", "program": "dft", "energy_above_hull_meV_per_atom": 8, "magnetic_order": "none"}, "notes_on_the_results": {"notes": ["As cut, the slab has an electric field inside, from a polar cut or from charge that passes between its sides, and it wasn't relaxed. Another termination of this face needn't have one. Such a field tilts a slab's levels, and makes its energy depend on its thickness. So its figures are unreliable, and none is given as a value."], "on_the_method": {"known_error": "None applies, since it gives no value."}}, "run_times": {"this_property": ["The learned potential PET-OMat, first guess at the structure, which DFT may not use (7 atoms): 7 s on 4 vCPUs (Intel Xeon).", "The learned potential PET-OMat, screening and relaxations of candidate slabs, 4 runs (at most 128 atoms): from 25 s (1 face) to 2.5 min (13 faces) on 16 vCPUs, summing to 4.4 min.", "r²SCAN+rVV10 single point, 4 runs: from 13 s (7 atoms, 75 k-points) to 42 s (21 atoms, 25 k-points, cell with vacuum) on 4 vCPUs (Intel Xeon), summing to 1.8 min.", "r²SCAN+rVV10 single point, 10 runs: from 5 s (7 atoms, 198 k-points) to 5.0 min (56 atoms, 48 k-points, cell with vacuum) on 16 vCPUs, summing to 12 min.", "r²SCAN+rVV10 relaxation in a fixed cell, 7 runs (cell with vacuum): from 19 s (42 atoms, 6 k-points, 5 steps) to 5.4 min (105 atoms, 6 k-points, 7 steps) on 16 vCPUs, summing to 14 min.", "r²SCAN+rVV10 single point with band energies, 2 runs (cell with vacuum): 1.7 min (42 atoms, 12 k-points, bands at 20 k-points) and 10 min (105 atoms, 6 k-points, bands at 12 k-points) on 16 vCPUs (Intel Xeon).", "r²SCAN+rVV10 single point with band energies, 2 runs (7 atoms, bands at 1 k-point): 9 s (75 k-points) and 11 s (147 k-points) on 4 vCPUs (Intel Xeon).", "HSE06 single point with band energies (7 atoms, 147 k-points, bands at 1 k-point): 28 s on 16 vCPUs (AMD EPYC).", "HSE06 single point, 3 runs (cell with vacuum): from 51 s (28 atoms, 4 k-points) to 3.9 min (70 atoms, 2 k-points) on 16 vCPUs (Intel Xeon), summing to 8.2 min.", "Together these used 14 vCPU-hours.", "These runs were for 4 cuts of its faces together."]}}